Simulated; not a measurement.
{"formula": "Cs2Ag2PaTe4", "space_group": "C2/m", "property": "relaxed structure and formation energy", "method": {"name": "r²SCAN+rVV10", "program": "dft", "known_error": "On compounds of Pa to Cm in our tests, with or without rVV10, it missed over 50 measured formation enthalpies by 0.07 to 0.08 eV per atom and 147 volumes by 2.2% on average. Its competing phases and elements may have used any of our builds. Put on one zero, their energies agreed within 0.13 meV per atom in nine of ten, but about one magnetic run in fifty ended in another state."}, "notes": ["A learned potential took the relaxation's first steps, and DFT finished it. No distortion of lower symmetry was looked for, except any that an order of spins or orbitals brings, so the crystal may be unstable against one.", "The values with spin–orbit coupling rest on a further run, with no atom moved and the spins started along c. All the others leave it out. With Pa to Cm we haven't tested the coupling's effect on the formation energy against measurement, and it can differ much between functionals and between programs.", "The hull is built from a list of measured and predicted phases of these elements, in the same method. Most of those were relaxed by a learned potential and then loosely by DFT, which in a few left the potential's cell as it was.", "In our tests the cohesive energies of 22 transition metals missed by 0.4 eV per atom on average, and a compound carries its elements' errors in proportion.", "In our tests the cohesive energies of Th to Cm missed by up to 1 eV per atom.", "A label such as Te1 counts that element's sites, in the structure's order.", "The formation energy is relative to bcc Cs, fcc Ag, tetragonal Pa and trigonal Te.", "Our list of phases has no other structure of this formula, so none was compared.", "Few compounds of Pa have been made, so a missing competing phase is likelier than usual.", "A partly filled 5f shell has several states in r²SCAN, and a calculation can end in one that is up to 0.1 eV per atom above the lowest, with another gap and another ranking of the magnetic orders.", "The moments on protactinium are the spins alone, without the orbital moment, which opposes the spin and is usually as large or larger. The real moments on protactinium, and their order, may be quite different, or they may vanish.", "Protactinium has no stable isotope, so this crystal is radioactive.", "Its gap is called direct or indirect in the zone of the magnetic cell, which is twice as large as the crystal's primitive cell and folds its bands.", "With moments on an open 5f shell, the gap in r²SCAN+rVV10 was typically one to two thirds of HSE06's in our tests, both without spin–orbit coupling, which may narrow them.", "With spin–orbit coupling a gap in r²SCAN+rVV10 is usually too narrow, so it needn't be nearer the real one than the gap without.", "r²SCAN+rVV10 can choose the wrong magnetic order, or give one to a crystal that really has none."], "caution": "Some of these results are doubtful; see the notes after them.", "structure": {"cell": {"a": 16.547, "b": 4.557, "c": 8.921, "beta": 108.77}, "sites": [["Cs", "4i", 0.1352, 0, 0.5688], ["Ag", "4i", 0.3163, 0, 0.0139], ["Pa", "2a", 0, 0, 0], ["Te", "4i", 0.1933, 0, 0.1827], ["Te", "4i", 0.4849, 0, 0.2297]], "relaxed_in": "r²SCAN+rVV10", "before_relaxation": {"source": "a calculated one from the Alexandria database", "space_group": "C2/m", "cell": {"a": 16.685, "b": 4.596, "c": 9.058, "beta": 108.39}, "sites": [["Cs", "4i", 0.1358, 0, 0.5722], ["Ag", "4i", 0.3198, 0, 0.0159], ["Pa", "2a", 0, 0, 0], ["Te", "4i", 0.1918, 0, 0.1785], ["Te", "4i", 0.487, 0, 0.2272]]}}, "values": {"formation_energy_eV_per_atom": -0.958, "energy_above_hull_meV_per_atom": 0, "cohesive_energy_eV_per_atom": 3.71, "band_gap_eV": 0.79, "gap_is_direct": true, "least_direct_gap_eV": 0.79, "density_g_per_cm3": 6.38, "volume_Å3_per_atom": 35.38, "magnetic_order": "antiferromagnetic", "kind_of_order_is_decided_in_this_method": true, "net_moment_μB_per_formula_unit": 0.0, "formation_energy_with_spin_orbit_eV_per_atom": -0.951, "band_gap_with_spin_orbit_eV": 0.61, "dimensions_of_bonding": 3, "is_polar": false, "nearest_neighbours_Å": {"Ag–Te": 2.83, "Pa–Te": 3.09, "Cs–Te": 3.76}, "neighbours": {"Cs": "7 Te at 3.76 to 3.96 Å", "Ag": "4 Te (1 at 2.83, 2 at 2.85 and 1 at 2.90 Å) and 2 Ag at 3.12 Å [AgTe₄ tetrahedron, angles 105 to 114°]", "Pa": "6 Te (2 at 3.09 and 4 at 3.13 Å) [PaTe₆ octahedron, angles 86 to 94°]", "Te1": "3 Ag (2 at 2.85 and 1 at 2.90 Å), 1 Pa at 3.09 Å and 3 Cs (2 at 3.76 and 1 at 3.86 Å)", "Te2": "1 Ag at 2.83 Å, 2 Pa at 3.13 Å and 4 Cs (2 at 3.83 and 2 at 3.96 Å)"}, "shortest_distances_of_other_pairs_Å": {"Ag–Pa": 3.83}, "lowest_mixture_of_other_formulas": [{"formula": "CsAg3Te2", "space_group": "C2/m", "share_of_atoms": 0.333, "formation_energy_eV_per_atom": -0.478, "structure_is_from": "the Materials Project"}, {"formula": "Cs2PaTe3", "space_group": "P2_1/c", "share_of_atoms": 0.333, "formation_energy_eV_per_atom": -1.298, "structure_is_by_analogy": true}, {"formula": "CsAgPaTe3", "space_group": "P2_1/m", "share_of_atoms": 0.333, "formation_energy_eV_per_atom": -0.988, "structure_is_from": "Alexandria"}], "energy_above_that_mixture_meV_per_atom": -36}, "notes_on_the_results": {"notes": ["Through its 4 Te, Ag shares edges with 2 Ag and 2 Pa, and corners with 2 Ag (Ag–Te–Ag 106°) and 1 Pa. Through its 6 Te, Pa shares edges with 4 Ag and 2 Pa, and corners with 2 Ag. That count leaves out Cs.", "The relaxed crystal is itself among the listed phases, one from Alexandria.", "Spin–orbit coupling changes the gap by at most a third, and on average narrows the direct gaps by under a third of the least one, so the bands are taken not to be inverted by it. Its band edges weren't searched for again with spin–orbit coupling, so its gap with that may be too wide."]}, "run_times": {"relaxation_and_ground_state": ["The learned potential PET-MAD, first guess at the structure, which DFT may not use (9 atoms): 11 s on 4 vCPUs (AMD EPYC).", "r²SCAN+rVV10 single point (9 atoms, 36 k-points, spin-polarised): 62 s on 4 vCPUs (AMD EPYC).", "r²SCAN+rVV10 relaxation, 4 runs (spin-polarised): from 29 s (9 atoms, 288 k-points, 2 steps) to 1.7 min (18 atoms, 36 k-points, 5 steps) on 16 vCPUs (AMD EPYC), summing to 3.5 min.", "r²SCAN+rVV10 single point, 9 runs (light settings): from 10 s (9 atoms, 144 k-points, spin-polarised) to 2.1 min (18 atoms, 96 k-points, spin-polarised) on 16 vCPUs, summing to 5.8 min.", "r²SCAN+rVV10 single point with band energies, 3 runs (18 atoms, spin-polarised): from 24 s (3×3×3 k-mesh, bands at 14 k-points) to 3.4 min (64 k-points, bands at 155 k-points) on 16 vCPUs, summing to 5.7 min.", "r²SCAN+rVV10+SOC single point with band energies (18 atoms, 3×3×3 k-mesh, bands at 14 k-points): 76 s on 16 vCPUs (AMD EPYC).", "Together these used 4.4 vCPU-hours."]}}